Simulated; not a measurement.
{"formula": "Sr3LaMn4O12", "space_group": "Im-3m", "property": "Bader charges", "method": {"name": "r²SCAN+U (U = 1.7 eV on Mn), with Bader's analysis of the density", "program": "our DFT code", "known_error": "In our tests on over 100 crystals, our DFT code's and VASP's mean charges of an element differed by 0.01 e in the median, and by about 0.3 e at most, in perchlorates, where our DFT code's match a calculation with all the electrons."}, "notes": ["A Bader charge is not an oxidation state: in a salt it's usually smaller, and in an alloy it also counts how the atoms share the space.", "Our own script averages the atoms' charges, and gives any maximum of the density on a bond between two like atoms of a non-metal or metalloid to those atoms.", "Electrons between the atoms, as in an electride, count as an atom's unless the density has a maximum there.", "The remaining notes are on the crystal's structure and ground state.", "r²SCAN+U can choose the wrong magnetic order, or give one to a crystal that really has none."], "caution": "The crystal's structure or ground state is in some doubt; see the notes after the results.", "structure": {"cell": {"a": 7.665}, "sites": [["Sr", "6b", 0, 0.5, 0.5], ["La", "2a", 0, 0, 0], ["Mn", "8c", 0.25, 0.25, 0.25], ["O", "24h", 0, 0.2467, 0.2467]], "relaxed_in": "r²SCAN+U (U = 1.7 eV on Mn)", "starting_structure": "a calculated one from the Alexandria database"}, "values": {"mean_charges_e": {"Sr": 1.63, "La": 2.17, "Mn": 1.97, "O": -1.24}, "mean_basin_volumes_Å3": {"Sr": 15.0, "La": 16.7, "Mn": 6.7, "O": 11.4}}, "ground_state": {"method": "r²SCAN+U", "program": "our DFT code", "energy_above_hull_meV_per_atom": 10, "magnetic_order": "antiferromagnetic", "kind_of_order_is_decided_in_this_method": false}, "notes_on_the_results": {"notes": ["The remaining notes are on the crystal's structure and ground state.", "The magnetic order is undecided, since the lowest states are too close to rank with confidence.", "In its magnetic order, a distortion strains the crystal by up to 1.2%, which is averaged out in the structure that is given.", "The crystal comes out as a metal with its U, which suits insulators: a U favours moments, and an order of charges or orbitals that would open a gap can be missed."]}, "run_times": {"this_property": ["Our DFT code, r²SCAN+U single point with Bader charges (40 atoms, 256 k-points, spin-polarised): 2.9 min on 16 vCPUs (Intel Xeon)."]}}